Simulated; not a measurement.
{"formula": "W", "space_group": "Im-3m", "property": "the elastic constants, and the bulk, shear and Young's moduli", "method": {"name": "small strains, starting from the crystal as relaxed in BEEF-vdW", "program": "VASP 6.6.1", "run_in": "BEEF-vdW", "as_run": ["VASP strained the relaxed crystal, in BEEF-vdW."], "in_general": "The cell is strained slightly along each independent direction, its atoms are relaxed, and the elastic constants are read from the stresses, in the ground state's own method and magnetic order. The moduli are Hill's means for a dense polycrystal at 0 K. They say how a perfect crystal gives at first, and nothing of when it yields or breaks. Our DFT code, VASP or ABINIT gives the forces and stresses, and our own scripts fit the constants to them. Outside our DFT code they also relax the atoms, and they correct VASP's stress for its cutoff."}, "notes": ["VASP strained the relaxed crystal, in BEEF-vdW."], "values": {"bulk_modulus_in_GPa": 305, "shear_modulus_in_GPa": 153, "Young's_modulus_in_GPa": 394}, "structure": {"cell": {"a": 3.185}, "sites": [["W", "2a", 0, 0, 0]], "relaxed_in": "BEEF-vdW", "starting_structure": "a measured one from the Crystallography Open Database"}, "notes_on_the_results": {"notes": ["Elastic constants in GPa (atoms relaxed under strains of about 2%): C₁₁ = 518, C₁₂ = 198, C₄₄ = 149.", "A polycrystal, by Hill's mean: bulk modulus 305 GPa, shear modulus 153 GPa, Young's modulus 394 GPa, Poisson's ratio 0.28."]}, "run_times": {"this_calculation": ["The learned potential PET-OMat, finite-difference Hessian to precondition DFT's relaxation, 2 runs (1 atom): 1 s each on 4 vCPUs (AMD EPYC).", "VASP, BEEF-vdW relaxation in a fixed cell for the elastic constants, 2 runs (1 atom, 30×30×30 k-mesh, 1 step): 85 to 86 s each on 16 vCPUs (AMD EPYC).", "Together these used 46 vCPU-minutes."]}}